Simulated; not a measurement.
{"formula": "BaV3O8", "space_group": "P2_1/m", "property": "a calculation that gave no result", "of": {"calculation": "a search for hops in a learned potential", "settings": {"ion": "O", "by": "interstitial"}}, "method": {"name": "a search for hops in a learned potential, for the crystal as relaxed in r²SCAN+U (U = 1 eV on V)", "program": "UPET 0.3.1, and the DFT code"}, "notes": ["The remaining notes are on the crystal's structure and ground state.", "r²SCAN+U can choose the wrong magnetic order, or give one to a crystal that really has none.", "A U can give moments to a compound with one d electron that really has none, as it does the metal SrVO₃, and VO₂, whose ions really pair."], "structure": {"cell": {"a": 7.436, "b": 5.542, "c": 8.218, "beta": 107.18}, "sites": [["Ba", "2e", 0.2142, 0.25, 0.4021], ["V", "2e", 0.0716, 0.25, 0.8645], ["V", "2e", 0.5844, 0.25, 0.8175], ["V", "2e", 0.7054, 0.25, 0.2807], ["O", "2e", 0.1687, 0.25, 0.0698], ["O", "2e", 0.5669, 0.25, 0.0114], ["O", "2e", 0.8191, 0.25, 0.813], ["O", "2e", 0.827, 0.25, 0.4833], ["O", "4f", 0.1335, 0.5021, 0.7742], ["O", "4f", 0.4766, 0.003, 0.6995]], "relaxed_in": "r²SCAN+U (U = 1 eV on V)", "starting_structure": "a calculated one from the Materials Project"}, "ground_state": {"method": "r²SCAN+U", "program": "dft", "energy_above_hull_meV_per_atom": 0, "magnetic_order": "antiferromagnetic"}, "notes_on_the_results": {"notes": ["No barrier is given for interstitial O, since the search in the learned potential failed to reach the saddle of a hop that may decide the barrier. So DFT had no sound path to calculate. The search ran in the learned potential PET-OMat, in a supercell of 96 atoms that repeats every 9.9 Å, with the crystal's lattice held. The interstitial and its saddles were then relaxed again in a cell of 288 atoms (15.7 Å), whose energies are given. The potential has no notion of charge. The interstitial can rest in several forms. The lowest turned up only along one of the paths, and is a pair of O atoms 2.25 Å apart that share one O5 site. Form A, which is 0.05 eV lower, is spread out, with 3 O atoms off their sites in place of 2, whose sites span 3.21 Å. Form B, which is 0.43 eV higher, is at (0.74, 0.19, 0.50), with 1 V at 1.91 Å and 1 O at 1.43 Å. Form C, which is 0.50 eV higher, is at (0.04, 0.25, 0.09), with 1 V at 1.88 Å and 1 O at 1.48 Å. Form D, which is 0.71 eV higher, is at (0.16, 0.05, 0.08), with 1 V at 1.97 Å and 1 O at 1.48 Å. Form E, which is 0.80 eV higher, is at (0.05, 0.67, 0.42), with 1 O at 1.42 Å. Form G, which is 0.03 eV higher, is a pair of O atoms 2.33 Å apart that share one O6 site. Form F is 0.87 eV higher. Those heights are against the first, which is the lowest in the cell of 96 atoms, but not in a larger one. Energies are counted from the interstitial's lowest form. The interstitial's lowest hops are one from form A to form G, in which 4 atoms move, but not in step, by 1.66, 1.50, 1.13 and 0.96 Å, with its saddle at 0.82 eV; one from form A to form B, in which 4 atoms move, but not in step, by 2.24, 2.00, 1.66 and 0.96 Å, at 0.85 eV (1.16 in the smaller cell); one from form D to form D, in which 2 atoms move together, by 1.12 and 1.12 Å, at 0.85 eV; one from form B to form E, in which 2 atoms move together, by 1.10 and 0.77 Å, at 0.87 eV; one from form C to form D, in which 2 atoms move together, by 1.12 and 0.98 Å, at 0.94 eV in the smaller cell. A saddle that is given only for the smaller cell couldn't be followed into the larger. Of 80 candidate hops, 12 were followed to a saddle. As the potential relaxes them, without DFT, the hops that it followed to a saddle cross the crystal along b at 1.27 eV, which is at best an upper limit. That figure doesn't count as a value. As the potential relaxes it, a form of the interstitial has equivalent places 0.6 Å apart, which the search counts as one. No saddle was sought for the step between them, so if the path needs that step, the barrier may be higher. Halfway along, and roughly relaxed by the potential in the smaller cell, 2 hops whose saddles weren't reached lie at 0.27 eV and 0.47 eV. The search broke down there, so that is no result. Every barrier, place, length and energy here, but the perfect crystal's, comes from structures that the learned potential relaxed and DFT didn't. Fixed settings of the search for hops, unless a run says otherwise: BFGS relaxes the defect's forms to 0.015 eV/Å or for 150 steps, whichever comes first. Each hop is first relaxed halfway along, in up to 5 of the roomiest ways past the atoms in between. Only hops that may bear on a barrier, and a few more, get a band, by one of those ways. Another way gets one only if its middle lies below that band's top, so a lower way can be missed. A band starts with 5 to 9 images between its ends, and has springs of 1 eV/Å² and the improved tangent. FIRE moves it to 0.3 eV/Å or for 25 steps, and then, with its top image climbing and looser limits for the others, to 0.04 eV/Å or for 80 steps. A band that passes a resting place is split there. A top image that hasn't settled is then moved on its own, by BFGS. A hop is given up if its ends relax to other places, if over 0.12 eV/Å is left on its top image, or if an atom jumps over 2.2 Å between images. In a larger cell BFGS relaxes each form and saddle to 0.01 eV/Å or for 110 steps, with a saddle kept from moving along its band. Any band still running 120 minutes into the search is stopped, and so is any relaxation at 180 minutes. Within one search, any second potential only recalculates the energies, with no atom moved, and its figures aren't given here."]}, "run_times": {"this_calculation": ["The learned potential PET-OMat, relaxations and nudged elastic bands for an interstitial's hops, then single points of the smaller cell in MACE-MPA-0 (97 atoms, at least 12 paths, minima and saddles relaxed again with 289 atoms): 2.1 h on 16 vCPUs (AMD EPYC)."]}}